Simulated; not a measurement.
{"material": "amorphous Al₀.₇Sc₀.₃O₁.₂₉N₀.₁₄ on Ga₂AsP", "family": "amorphous insulators on silicon, germanium and other cubic channels", "design": {"channel": "Ga2AsP", "host": "Al", "guest": "Sc", "share": 0.3, "nitrogen": 0.1}, "what": "one cell of amorphous Al₀.₇Sc₀.₃O₁.₂₉N₀.₁₄", "formula": "Al34Sc15N7O63", "method": "Quenched from the melt with the learned potential PET-MAD, which also gave the vibrations, and relaxed with its cell in r²SCAN (our DFT code). The gap with vibrations is from one snapshot, so its difference from the gap at rest is noisy. A gap is at Γ. It passes over one filled level for every 20 anions, and up to as many empty ones that are spread over fewer than ten atoms. Our DFT code is version 0.2.0, and VASP is version 6.6.1, in our patched build r10. PET-MAD gives forces in two ways, as the gradient of its energy and by a quicker direct prediction, which needn't agree with it. This cell was quenched with the gradient, and the glasses in the method's own check against measurements with the direct forces. The optical permittivity is from r²SCAN in VASP.", "check_against_measurements": {"summary": "This method failed its check, against internal photoemission from one group on 12 channels and photoemission from seven groups on silicon. Between channels, a change in the insulator's conduction edge over the channel's valence edge was 0.68 eV off (root mean square), where 0.5 was allowed and predicting no change gives 0.70. A change of insulator was 0.69 eV off for electrons, against 0.64, and 0.87 for holes, against 0.92. Without silica, both were about twice as far off as predicting no change. Against internal photoemission, the conduction edges of insulators other than silica lay 0.5 eV too low on silicon, on average, and 0.5 eV too high on germanium. Barriers for holes were 0.7 eV too high on average, and Al₂O₃'s and HfO₂'s on silicon 0.9 to 2.3 eV too high. Nine of the alloy channels weren't compared, SiGe among them. The channel's gap, which the barrier for electrons subtracts, is unchecked, as are the density, the permittivity and the bonds.", "properties": {}}, "caveats": ["By our own rule, a cell is partly crystallised if its cations' strongest Bragg peak is over half a perfect crystal's. Glassy ones have 0.15 to 0.4 of it, and some lie between.", "The hybrid's gaps of these glasses can miss those of real films by about 2 eV either way. Silica's is 9.9 eV against a measured 8.9 (Afanas'ev and Stesmans, 2000)."], "quench_ps": 13.8, "partly_crystallised": false, "density_g_cm3": 3.228, "optical_permittivity_zz": 3.374, "gap_ev": {"r2scan": 4.192, "hse06": 5.245, "dielectric_dependent_pbe0": 6.421, "dielectric_dependent_pbe0_with_vibrations": 6.089}, "cations": {"Al": {"anions_around": 4.353, "median_bond_angstrom": 1.815}, "Sc": {"anions_around": 5.733, "median_bond_angstrom": 2.123}}, "largest_force_left_ev_angstrom": 0.018, "structure_from_learned_potential": {"lattice_angstrom": [[11.199, 0.0, 0.0], [0.0, 11.199, 0.0], [0.0, 0.0, 11.199]], "sites_fractional": [["Al", 0.4936, 0.2183, 0.8152], ["N", 0.3509, 0.631, 0.8284], ["Al", 0.2011, 0.6375, 0.2011], ["O", 0.91, 0.1704, 0.7724], ["O", 0.4942, 0.9077, 0.4639], ["O", 0.2705, 0.0073, 0.0199], ["O", 0.8166, 0.5873, 0.0573], ["Al", 0.8222, 0.3174, 0.1048], ["O", 0.2015, 0.5559, 0.6625], ["Al", 0.4108, 0.6144, 0.9858], ["O", 0.7529, 0.7933, 0.4256], ["Sc", 0.8043, 0.3821, 0.5308], ["O", 0.9159, 0.6899, 0.7475], ["N", 0.6144, 0.9352, 0.1062], ["Sc", 0.1024, 0.0033, 0.9254], ["O", 0.4617, 0.4568, 0.0103], ["O", 0.1734, 0.3467, 0.178], ["O", 0.5631, 0.6633, 0.0243], ["O", 0.0653, 0.4335, 0.3942], ["O", 0.7, 0.959, 0.8292], ["O", 0.2995, 0.3029, 0.3858], ["O", 0.1821, 0.84, 0.8319], ["O", 0.339, 0.1919, 0.8581], ["O", 0.5471, 0.1094, 0.7148], ["O", 0.531, 0.5541, 0.6845], ["Al", 0.6534, 0.9032, 0.4943], ["Sc", 0.3075, 0.9065, 0.1685], ["O", 0.0644, 0.1814, 0.3017], ["Al", 0.8216, 0.8913, 0.3209], ["Al", 0.5272, 0.7997, 0.0966], ["Sc", 0.9908, 0.5556, 0.0213], ["Sc", 0.2665, 0.1939, 0.2556], ["Sc", 0.8544, 0.9858, 0.7218], ["O", 0.4559, 0.3311, 0.7075], ["Sc", 0.3767, 0.2736, 0.5541], ["O", 0.7588, 0.21, 0.4573], ["Al", 0.6415, 0.1688, 0.5897], ["Al", 0.0198, 0.9223, 0.5104], ["O", 0.338, 0.7044, 0.5612], ["O", 0.6941, 0.9868, 0.3444], ["O", 0.8132, 0.1789, 0.0194], ["Al", 0.6132, 0.4758, 0.2565], ["Al", 0.0304, 0.1866, 0.6641], ["O", 0.7144, 0.5132, 0.8144], ["Al", 0.5733, 0.9482, 0.7299], ["O", 0.0826, 0.1923, 0.939], ["N", 0.039, 0.5991, 0.1982], ["O", 0.2151, 0.0195, 0.2713], ["Al", 0.9042, 0.7069, 0.585], ["O", 0.3726, 0.4609, 0.5253], ["Al", 0.0162, 0.8079, 0.1364], ["O", 0.6815, 0.4008, 0.1233], ["O", 0.4378, 0.7923, 0.2314], ["O", 0.9683, 0.9179, 0.8386], ["Al", 0.1923, 0.2478, 0.8294], ["Al", 0.8339, 0.5568, 0.7282], ["Al", 0.4353, 0.0525, 0.4378], ["Al", 0.3705, 0.1175, 0.9916], ["Al", 0.8254, 0.6409, 0.203], ["Al", 0.7191, 0.636, 0.414], ["N", 0.0381, 0.6512, 0.5046], ["O", 0.2165, 0.3986, 0.8913], ["Al", 0.2118, 0.5435, 0.8238], ["Al", 0.5875, 0.033, 0.2336], ["Al", 0.6331, 0.2508, 0.3661], ["O", 0.4641, 0.4354, 0.2588], ["O", 0.5649, 0.653, 0.4624], ["O", 0.6692, 0.6225, 0.2531], ["O", 0.1712, 0.7933, 0.1891], ["O", 0.6216, 0.192, 0.2167], ["O", 0.9672, 0.2799, 0.5379], ["O", 0.1568, 0.8623, 0.5658], ["N", 0.9617, 0.9661, 0.3616], ["O", 0.1474, 0.2986, 0.6828], ["O", 0.2782, 0.581, 0.0758], ["O", 0.9932, 0.063, 0.5757], ["O", 0.153, 0.0885, 0.7549], ["O", 0.895, 0.3243, 0.2386], ["Sc", 0.4257, 0.7388, 0.4025], ["Al", 0.6162, 0.6637, 0.6152], ["O", 0.9137, 0.3782, 0.9853], ["Sc", 0.2886, 0.4015, 0.0559], ["Sc", 0.5407, 0.2967, 0.064], ["Sc", 0.6885, 0.04, 0.9841], ["O", 0.6855, 0.3194, 0.6459], ["O", 0.9247, 0.4476, 0.6688], ["Sc", 0.6673, 0.5266, 0.9832], ["Sc", 0.2608, 0.9749, 0.6707], ["O", 0.3189, 0.0847, 0.5426], ["O", 0.3669, 0.2339, 0.1001], ["O", 0.4324, 0.0493, 0.2764], ["O", 0.6163, 0.8181, 0.6416], ["O", 0.7064, 0.0194, 0.5931], ["O", 0.8552, 0.5794, 0.3488], ["O", 0.5966, 0.326, 0.8836], ["O", 0.2868, 0.5993, 0.3312], ["O", 0.5259, 0.1292, 0.964], ["Al", 0.3351, 0.7966, 0.8551], ["Al", 0.0117, 0.5785, 0.36], ["O", 0.4141, 0.9072, 0.7667], ["O", 0.9025, 0.861, 0.5932], ["Sc", 0.9225, 0.1492, 0.4244], ["N", 0.5244, 0.1886, 0.4721], ["Al", 0.9299, 0.2334, 0.9176], ["O", 0.6723, 0.4057, 0.383], ["Al", 0.1796, 0.7004, 0.5662], ["Al", 0.0257, 0.7608, 0.8496], ["Al", 0.0466, 0.3383, 0.2692], ["Al", 0.0621, 0.0284, 0.2483], ["N", 0.7674, 0.6032, 0.5785], ["O", 0.0804, 0.6025, 0.8716], ["O", 0.989, 0.7451, 0.0006], ["O", 0.3885, 0.7955, 0.0059], ["Al", 0.5951, 0.4143, 0.7422], ["Sc", 0.075, 0.4373, 0.5787], ["O", 0.8688, 0.7939, 0.2071], ["Al", 0.3744, 0.5696, 0.648], ["Al", 0.3505, 0.4557, 0.3685], ["O", 0.029, 0.9686, 0.106]]}, "structure_after_r2scan": {"lattice_angstrom": [[11.056, -0.105, -0.016], [-0.105, 11.055, -0.111], [-0.016, -0.111, 11.355]], "sites_fractional": [["Al", 0.5005, 0.2135, 0.8084], ["N", 0.3499, 0.6249, 0.8356], ["Al", 0.2123, 0.6501, 0.21], ["O", 0.9087, 0.1638, 0.7635], ["O", 0.5032, 0.9109, 0.468], ["O", 0.2716, 0.0019, 0.0144], ["O", 0.8145, 0.5863, 0.0571], ["Al", 0.8273, 0.3376, 0.0782], ["O", 0.1972, 0.5568, 0.6688], ["Al", 0.4089, 0.6138, 0.9914], ["O", 0.7443, 0.79, 0.419], ["Sc", 0.8111, 0.3873, 0.53], ["O", 0.9236, 0.6875, 0.7455], ["N", 0.6028, 0.9434, 0.1083], ["Sc", 0.0947, 0.0015, 0.9373], ["O", 0.4666, 0.4562, 0.0231], ["O", 0.1882, 0.3309, 0.1906], ["O", 0.5644, 0.6677, 0.0242], ["O", 0.0471, 0.428, 0.3863], ["O", 0.7011, 0.9558, 0.8284], ["O", 0.2791, 0.305, 0.4048], ["O", 0.1801, 0.8332, 0.8296], ["O", 0.3438, 0.1838, 0.8508], ["O", 0.5555, 0.1021, 0.7063], ["O", 0.5316, 0.559, 0.6869], ["Al", 0.6634, 0.9066, 0.4968], ["Sc", 0.3111, 0.9249, 0.175], ["O", 0.9914, 0.1833, 0.2898], ["Al", 0.8222, 0.8852, 0.3187], ["Al", 0.5224, 0.7997, 0.1045], ["Sc", 0.9926, 0.5515, 0.0342], ["Sc", 0.3088, 0.2068, 0.261], ["Sc", 0.8589, 0.9775, 0.7189], ["O", 0.4596, 0.328, 0.7068], ["Sc", 0.3617, 0.2725, 0.5658], ["O", 0.7527, 0.2279, 0.4478], ["Al", 0.6453, 0.1737, 0.5854], ["Al", 0.0235, 0.9115, 0.5073], ["O", 0.3412, 0.7072, 0.5707], ["O", 0.7067, 0.995, 0.3413], ["O", 0.8106, 0.1855, 0.0141], ["Al", 0.6001, 0.4741, 0.248], ["Al", 0.0341, 0.1811, 0.6601], ["O", 0.7136, 0.5222, 0.8115], ["Al", 0.5686, 0.9417, 0.7391], ["O", 0.076, 0.1941, 0.9371], ["N", 0.0464, 0.6254, 0.2051], ["O", 0.207, 0.0601, 0.2571], ["Al", 0.9095, 0.6961, 0.5855], ["O", 0.3646, 0.4623, 0.5371], ["Al", 0.0211, 0.8002, 0.1495], ["O", 0.6822, 0.4016, 0.1214], ["O", 0.4344, 0.7941, 0.2379], ["O", 0.9643, 0.9132, 0.8446], ["Al", 0.1941, 0.2406, 0.8284], ["Al", 0.8433, 0.5496, 0.7338], ["Al", 0.4362, 0.052, 0.45], ["Al", 0.3769, 0.1086, 0.9801], ["Al", 0.808, 0.6453, 0.1994], ["Al", 0.7122, 0.6244, 0.4114], ["N", 0.0418, 0.6415, 0.5028], ["O", 0.2212, 0.3916, 0.895], ["Al", 0.2067, 0.5357, 0.8272], ["Al", 0.5904, 0.0377, 0.2402], ["Al", 0.621, 0.2664, 0.3682], ["O", 0.4533, 0.4144, 0.2711], ["O", 0.5612, 0.6485, 0.4672], ["O", 0.6532, 0.6238, 0.2492], ["O", 0.183, 0.8089, 0.2048], ["O", 0.6113, 0.199, 0.2224], ["O", 0.9673, 0.2687, 0.5386], ["O", 0.1589, 0.8566, 0.5682], ["N", 0.9698, 0.9516, 0.3609], ["O", 0.1586, 0.2928, 0.6788], ["O", 0.2791, 0.5775, 0.0859], ["O", 0.0012, 0.0516, 0.577], ["O", 0.1497, 0.0854, 0.7595], ["O", 0.941, 0.3912, 0.1663], ["Sc", 0.4267, 0.7406, 0.4087], ["Al", 0.6216, 0.6645, 0.6152], ["O", 0.8942, 0.3869, 0.9425], ["Sc", 0.2906, 0.3955, 0.0609], ["Sc", 0.5494, 0.289, 0.054], ["Sc", 0.6953, 0.032, 0.9854], ["O", 0.6905, 0.3237, 0.6455], ["O", 0.9342, 0.4462, 0.6638], ["Sc", 0.6629, 0.527, 0.9777], ["Sc", 0.2569, 0.9682, 0.6811], ["O", 0.3187, 0.0765, 0.5529], ["O", 0.3779, 0.2269, 0.0894], ["O", 0.4316, 0.0477, 0.2894], ["O", 0.625, 0.8243, 0.6406], ["O", 0.7335, 0.0345, 0.5753], ["O", 0.8499, 0.5858, 0.3389], ["O", 0.5973, 0.332, 0.8804], ["O", 0.2918, 0.6006, 0.3393], ["O", 0.5349, 0.1236, 0.9497], ["Al", 0.3315, 0.7923, 0.864], ["Al", 0.0076, 0.5793, 0.3544], ["O", 0.4146, 0.9028, 0.7781], ["O", 0.9011, 0.8515, 0.5879], ["Sc", 0.8993, 0.1267, 0.4391], ["N", 0.5186, 0.1964, 0.4759], ["Al", 0.9243, 0.2349, 0.9025], ["O", 0.6682, 0.4238, 0.379], ["Al", 0.1809, 0.6955, 0.5721], ["Al", 0.0273, 0.7541, 0.856], ["Al", 0.0456, 0.3309, 0.2605], ["Al", 0.0504, 0.0405, 0.2465], ["N", 0.77, 0.5954, 0.577], ["O", 0.0737, 0.5897, 0.8783], ["O", 0.0031, 0.7442, 0.0074], ["O", 0.3833, 0.7912, 0.0132], ["Al", 0.5971, 0.4185, 0.7391], ["Sc", 0.0821, 0.4299, 0.568], ["O", 0.8576, 0.7967, 0.1962], ["Al", 0.3732, 0.5743, 0.6587], ["Al", 0.3445, 0.4549, 0.3827], ["O", 0.0264, 0.9661, 0.1094]]}, "run_times": ["r²SCAN and HSE06 on the channel's crystal in our DFT code (8 atoms): 49 s on 16 vCPUs (AMD EPYC).", "melt and quench of the insulator on the channel with PET-MAD, 10 runs (245 atoms): 1,205 to 2,861 s each on 16 vCPUs (AMD EPYC).", "r²SCAN relaxation of the stack in our DFT code, 10 runs (245 atoms): 169 to 344 s each on 16 vCPUs (AMD EPYC, Intel Xeon).", "melt, quench and vibrations of the glass with PET-MAD, on its energy's gradient, 6 runs (119 atoms): 4,510 to 4,880 s each on 4 vCPUs (Intel Xeon).", "r²SCAN relaxation of the glass in our DFT code, 6 runs (119 atoms): 80 to 255 s each on 16 vCPUs (AMD EPYC).", "levels of the glass in our DFT code, once with HSE06 and twice with dielectric-dependent PBE0, 6 runs (119 atoms): 183 to 265 s each on 16 vCPUs (AMD EPYC)."]}